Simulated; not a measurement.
{"formula": "Na2ReO3", "space_group": "P6_3/mcm", "property": "lattice thermal conductivity", "of": {"temperature_K": 600}, "method": {"name": "the phonons' Boltzmann equation with three-phonon, four-phonon and isotope scattering, and wave-like tunnelling between branches, on forces from r²SCAN", "program": "The DFT code, phono3py 4.13 and FourPhonon 1.3, with our own scripts for the force constants", "known_error": "In our test of r²SCAN near 300 K on 7 crystals with such strongly damped phonons, it was typically a factor of 1.4 from the measured value, and mostly too low."}, "notes": ["The crystal is taken as perfectly ordered, and any mixing of its elements on one kind of site, as in a solid solution, would usually lower the conductivity, and greatly if their masses differ widely.", "The conductivity is a mean over directions, for the perfect lattice as it is at 0 K, whether or not that survives to this temperature.", "The force constants were fitted to the forces in 46 randomly displaced supercells, with Born charges found by perturbation theory with r²SCAN.", "The strongest bonds set the cubic forces' share, which says little of a loosely held atom.", "The carriers' medians are weighted by the heat that each mode carries, and that of the free path needn't be the product of the other two. These medians follow whichever modes still carry the heat, so more scattering can raise them.", "Branches are counted from the lowest at each wavevector.", "The phonons' mesh has 243 wavevectors, and a listed mode's share of the heat is that of all its equivalent wavevectors together. The modes nearest Γ also stand for the longer waves that the mesh misses, so their shares, and those of the lowest frequencies, depend on the mesh. The four-phonon rates are sampled at random, so the lifetime and share of a mode that is scattered mostly that way can be far off.", "Tunnelling between branches is in the conductivity, and is left out of the shares of the heat and of the medians.", "An element's sites are numbered in the order in which the structure lists them.", "Wavevectors q are in the reciprocal axes of the conventional cell.", "The values leave out spin–orbit coupling.", "The remaining notes are on the crystal's structure and ground state.", "The gap in r²SCAN is typically 20 to 30% too narrow, by our tests."], "caution": "Some of these results are doubtful; see the notes after them.", "values": {"conductivity_W_per_m_K": 1.7, "conductivity_by_axis_W_per_m_K": {"a": 1.8, "b": 1.8, "c": 1.5}, "isotopically_pure_conductivity_W_per_m_K": 1.7, "conductivity_in_100_nm_grains_W_per_m_K": 1.4, "conductivity_by_axis_within_one_100_nm_grain_W_per_m_K": {"a": 1.5, "b": 1.5, "c": 1.3}, "frequency_below_which_heat_is_carried_in_100_nm_grains_cm-1": {"50%": 56, "90%": 759}, "percent_of_heat_by_the_lowest_three_branches_in_100_nm_grains": 52, "lattice_thermal_diffusivity_mm2_per_s": 0.58, "isochoric_heat_capacity_MJ_per_m3_K": 2.88, "heat_carriers": {"median_free_path_nm": 11, "median_speed_km_per_s": 2.3, "median_lifetime_ps": 4.4, "percent_of_heat_capacity_that_carries_half_the_heat": 0.73}, "frequency_below_which_heat_is_carried_cm-1": {"50%": 46, "90%": 747}, "percent_of_heat_by_frequency_cm-1": {"0 to 100": 77, "100 to 200": 5, "200 to 300": 3, "300 to 400": 2, "400 to 500": 0, "500 to 600": 0, "600 to 700": 0, "700 to 800": 9, "over 800": 4}, "percent_of_heat_by_branch": {"1": 10, "2": 35, "3": 15, "4": 10, "5": 4, "6": 2, "7 to 72": 23}, "modes_that_carry_the_most_heat": [{"branch": 2, "at": "q = (1/9, 0, 1/3)", "equivalent_wavevectors": 12, "frequency_cm-1": 32, "speed_km_per_s": 2.6, "lifetime_ps": 21, "percent_of_heat": 11.2}, {"branch": 3, "at": "q = (1/9, 0, 0)", "equivalent_wavevectors": 6, "frequency_cm-1": 34, "speed_km_per_s": 4.2, "lifetime_ps": 13, "percent_of_heat": 8.9}, {"branch": 2, "at": "q = (1/9, 0, 0)", "equivalent_wavevectors": 6, "frequency_cm-1": 20, "speed_km_per_s": 2.6, "lifetime_ps": 34, "percent_of_heat": 8.8}, {"branch": 3, "at": "q = (0, 0, 1/3)", "equivalent_wavevectors": 2, "frequency_cm-1": 38, "speed_km_per_s": 3.9, "lifetime_ps": 11, "percent_of_heat": 3.0}, {"branch": 4, "at": "q = (1/9, 0, 1/3)", "equivalent_wavevectors": 12, "frequency_cm-1": 47, "speed_km_per_s": 3.4, "lifetime_ps": 3.1, "percent_of_heat": 3.0}, {"branch": 2, "at": "q = (1/9, 1/9, 1/3)", "equivalent_wavevectors": 12, "frequency_cm-1": 42, "speed_km_per_s": 2.4, "lifetime_ps": 7.0, "percent_of_heat": 2.4}, {"branch": 2, "at": "q = (1/9, 1/9, 0)", "equivalent_wavevectors": 6, "frequency_cm-1": 34, "speed_km_per_s": 2.5, "lifetime_ps": 12, "percent_of_heat": 2.2}, {"branch": 1, "at": "q = (1/9, 0, 1/3)", "equivalent_wavevectors": 12, "frequency_cm-1": 29, "speed_km_per_s": 2.3, "lifetime_ps": 4.8, "percent_of_heat": 2.1}], "heat_capacity_weighted_anharmonic_linewidth_percent_of_frequency": 7.3, "cubic_forces_at_classical_thermal_displacements_percent_of_harmonic": 23, "four_phonon_percent_of_heat_carrying_phonons_scattering": 22, "tunnelling_percent_of_conductivity": 20}, "structure": {"cell": {"a": 5.551, "c": 12.112}, "sites": [["Na", "4c", "1/3", "2/3", 0.25], ["Na", "4d", "1/3", "2/3", 0], ["Re", "4e", 0, 0, 0.1552], ["O", "12k", 0.3195, 0, 0.1235]], "relaxed_in": "r²SCAN", "starting_structure": "a calculated one from the Materials Project"}, "ground_state": {"method": "r²SCAN", "program": "dft", "energy_above_hull_meV_per_atom": 0, "magnetic_order": "none"}, "notes_on_the_results": {"notes": ["The conductivity would be 54% higher without four-phonon scattering, and unchanged in the relaxation-time approximation. The rise without four-phonon scattering is more than those collisions' share suggests, partly since it rests on modes with little other scattering, which are sampled coarsely.", "Our own correction for the longest sound waves, which phono3py's mesh samples poorly, gives 13% of the conductivity.", "The grains' walls are taken to scatter every phonon. The conductivity in grains includes 0.34 W/(m K) of tunnelling, which was calculated again with the walls' scattering added to the modes' widths. The values by axis within one grain include tunnelling.", "Tunnelling isn't calculated again for the mean values without four-phonon scattering and with one isotope of each element, but is held at 0.34 W/(m K).", "By the fitted force constants, the lowest optical mode at Γ is 48 cm⁻¹, moving the atoms mostly perpendicular to c, with 72% of its kinetic energy on Re, 17% on O and 12% on Na (12% on Na1); and the lowest mode of the waves that double the cell, at A, is 31 cm⁻¹, moving the atoms mostly perpendicular to c, with 67% of its kinetic energy on Re, 17% on O and 15% on Na. Under 40 cm⁻¹ the fit can be off by tens of cm⁻¹, and can hide a weak instability. A mode can be low because its atoms are heavy, so these shares needn't show which atom is held most loosely.", "At 600 K its phonons are strongly damped. Heat then also shifts their frequencies, which is left out, and can change the value by a third or more.", "A separate calculation of its harmonic spectrum, by frozen waves, found no imaginary mode at its own wavevectors."]}, "run_times": {"this_property": ["Drawing of randomly displaced supercells: 2 s on 4 vCPUs (AMD EPYC).", "r²SCAN single point, 46 runs: from 8 s (120 atoms, 2 k-points) to 58 s (120 atoms, 2×2×2 k-mesh) on 16 vCPUs, summing to 14 min.", "r²SCAN single point, 4 runs (72 atoms, 3 k-points): 17 to 23 s each on 4 vCPUs (Intel Xeon), summing to 86 s.", "r²SCAN DFPT permittivity and Born charges with their ground state (24 atoms, 75 k-points, further k-points of its own for the field's response): 22 s on 16 vCPUs (Intel Xeon).", "phono3py and FourPhonon, phonon Boltzmann transport with three-phonon scattering and randomly sampled four-phonon processes, after a fit of force constants to given forces (24 atoms, 243 three-phonon q-points): 4.0 min on 16 vCPUs (AMD EPYC).", "Together these used 5.0 vCPU-hours."]}}